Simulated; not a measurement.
{"material": "Au₃Zn on 3C-SiC(110)", "family": "contacts to silicon carbide", "design": {"semiconductor": "3C-SiC", "face": "(110)", "contact": "Au3Zn"}, "name": "Au₃Zn on 3C-SiC(110)", "semiconductor": "3C-SiC", "semiconductor_face": "(110)", "contact": "Au3Zn", "contact_structure": "relaxed from COD 1510522", "contact_space_group": "Cmce", "spin": "none, so any magnetic order is left out", "terminating_element": null, "segregated_element": null, "method": "Periodic cells of alternating semiconductor and contact, each with two interfaces and its own orientation of the contact, which takes the strain. The learned potential PET-MAD chose each cell's endings and arrangement. Our DFT code then relaxed all but the semiconductor's middle in r²SCAN (PAW, 480 eV). A barrier joins r²SCAN's Fermi level to the bulk's HSE06 band edges through the electrostatic potential in that middle, with spin–orbit coupling in the valence edge. It and the interface energy are means of the cell's two interfaces. The interface energy is against the bulk semiconductor and the strained contact, whose strain energy is the learned potential's, at the chemical potentials given, which are in the middle of any range that is left free, and against the pure element for any added atoms. That with no reservoir has each cell at the potentials that favour it least, of those that the two crystals allow. A relaxation has settled once its forces are under 0.12 eV/Å and the next step promises under 0.03 eV, or once they are under 0.35 eV/Å and two steps have gained under 0.03 eV.", "check_against_measurements": {"summary": "This method failed its comparison with measurements on such contacts. Against 8 published barriers of cleanly laid or reacted contacts on bare 6H-SiC, it was 0.39 eV off (root mean square), and 0.18 eV too high on average. Seven more, on oxygen-covered 3C-SiC, were 0.71 eV too low. Over all 15, the difference between two contacts was 0.51 eV off, which is worse than the 0.41 eV of predicting none, and had the right sign in only 12 of 23 pairs that differ by 0.2 eV or more. Most compounds, and interface energies, are unchecked. The calculated gaps are 0.11 to 0.14 eV under the measured ones in Hara's thesis (Kyoto University). So these values are this method's, and aren't known to be a real contact's.", "properties": {}}, "notes": ["with one cell, the barrier is that of the arrangement found, and another search could give a different one", "every interface is clean and at 0 K; the search lets the outer 3 to 4 Å of each crystal mix, which for a reactive metal can take up most or all of the contact, as that may be only 11 Å thick", "the search is short and can miss the lowest arrangement, and the barriers have no image lowering or band bending", "the k-mesh is shifted to leave out the zone's centre, so states at a band's very edge aren't sampled; a negative barrier means that the Fermi level lies in the band, and its size is rough", "VASP supplied the band edges' small steps from the k-mesh to the true extrema, and the spin–orbit shift"], "electron_barrier_eV": 0.85, "hole_barrier_eV": 1.37, "hse06_band_gap_eV": 2.22, "interface_energy_J_per_m2": 1.78, "interface_energy_with_no_reservoir_J_per_m2": 1.92, "values_are": "means over the cells", "cells_without_a_result": 0, "barrier_standard_error_eV": 0.27, "barrier_standard_error_is": "from the 0.27 eV by which such a contact's cells usually scatter", "chemical_potentials_against_the_elements_eV": {"Si": -0.36, "C": -0.36, "Au": -0.1, "Zn": -0.31}, "cells": [{"contact_face": "(111)", "contact_strains_percent": [5.3, -6.9], "area_angstrom2": 67.0, "formula": "C70Au37Si70Zn16", "electron_barrier_eV": 0.85, "hole_barrier_eV": 1.37, "interface_energy_J_per_m2": 1.78, "k_mesh": [4, 4, 1], "largest_force_eV_per_angstrom": 0.054, "relaxation_settled": true, "thickest_mixed_layer_angstrom": 0.0, "contact_atoms": 53, "contact_atoms_over_3.6_angstrom_from_the_semiconductors": 33, "structure_from_the_learned_potential": {"lattice_angstrom": [[-6.157, -4.354, 0.0], [3.079, -8.707, 0.0], [-0.971, 0.323, 35.43]], "species": ["Au", "Au", "Au", "Au", "Au", "Au", "Au", "Au", "Au", "Au", "Zn", "Zn", "Zn", "Zn", "Si", "Si", "Si", "C", "Si", "Si", "C", "C", "C", "C", "C", "C", "C", "C", "Si", "C", "Si", "Si", "Si", "Si", "Si", "C", "Si", "C", "Si", "C", "Si", "C", "Si", "C", "Si", "C", "Si", "C", "Si", "C", "Si", "C", "Si", "C", "Si", "C", "Si", "C", "Si", "C", "Si", "C", "Si", "C", "Si", "C", "Si", "C", "Si", "C", "Si", "C", "Si", "C", "Si", "C", "Si", "C", "Si", "C", "Si", "C", "Si", "C", "Si", "C", "Si", "C", "Si", "C", "Si", "C", "Si", "C", "Si", "C", "Si", "C", "Si", "C", "Si", "C", "Si", "C", "Si", "C", "Si", "C", "Si", "C", "Si", "C", "Si", "C", "Si", "Si", "C", "Si", "Si", "Si", "C", "C", "C", "C", "C", "C", "Si", "C", "C", "C", "Si", "Si", "Si", "Si", "C", "Si", "Si", "Si", "Si", "C", "C", "C", "C", "Si", "Si", "C", "C", "C", "Si", "C", "C", "Si", "Si", "Si", "Au", "Zn", "Zn", "Zn", "Zn", "Au", "Au", "Au", "Au", "Au", "Au", "Au", "Au", "Au", "Au", "Zn", "Zn", "Au", "Au", "Zn", "Zn", "Au", "Au", "Au", "Au", "Au", "Au", "Au", "Au", "Au", "Au", "Zn", "Zn", "Au", "Au", "Zn", "Zn", "Au", "Au"], "cartesian_positions_angstrom": [[-3.618, -12.683, -13.049], [0.047, -9.768, -12.755], [-4.03, -4.816, -12.715], [-1.3, -4.89, -12.334], [-4.533, -7.007, -10.961], [-1.497, -11.23, -10.904], [1.387, -6.727, -10.988], [-1.566, -2.598, -10.843], [-1.519, -7.209, -10.842], [-0.072, -0.281, -10.418], [-3.144, -9.025, -10.198], [0.206, -8.95, -10.189], [-3.143, -4.561, -10.199], [0.048, -4.466, -10.107], [-1.543, -6.48, -8.45], [-4.612, -6.478, -8.45], [-1.535, -10.807, -8.434], [-3.08, -5.463, -8.424], [1.531, -6.452, -8.44], [-1.54, -2.109, -8.4], [0.007, -1.121, -8.411], [-3.081, -9.82, -8.387], [0.01, -9.808, -8.389], [-0.013, -5.457, -8.39], [-4.612, -3.274, -6.953], [-4.619, -7.63, -6.949], [1.537, -7.628, -6.956], [-1.542, -7.626, -6.944], [-3.076, -13.05, -6.948], [-1.54, -3.282, -6.934], [-3.08, -4.359, -6.937], [-3.078, -8.704, -6.925], [-0.001, -8.7, -6.925], [-0.001, -4.355, -6.92], [-1.539, -6.528, -5.392], [-3.078, -9.793, -5.381], [-1.54, -2.171, -5.387], [-3.079, -5.44, -5.385], [1.541, -6.528, -5.394], [-0.0, -9.792, -5.38], [-4.619, -6.527, -5.396], [0.001, -5.441, -5.378], [-1.538, -10.882, -5.393], [-0.001, -1.082, -5.393], [0.0, -4.354, -3.848], [-1.539, -7.619, -3.848], [0.0, 0.0, -3.848], [-1.539, -3.265, -3.848], [-3.079, -8.708, -3.848], [1.539, -7.619, -3.848], [-3.079, -4.354, -3.848], [-4.618, -7.619, -3.848], [0.0, -8.708, -3.848], [-1.539, -11.973, -3.848], [-4.618, -6.531, -2.309], [0.0, -5.442, -2.309], [-1.539, -10.884, -2.309], [0.0, -1.088, -2.309], [-1.539, -6.531, -2.309], [-3.079, -9.796, -2.309], [-1.539, -2.177, -2.309], [-3.079, -5.442, -2.309], [1.539, -6.531, -2.309], [0.0, -9.796, -2.309], [-3.079, -4.354, -0.77], [-4.618, -7.619, -0.77], [0.0, -8.708, -0.77], [-1.539, -11.973, -0.77], [0.0, -4.354, -0.77], [-1.539, -7.619, -0.77], [0.0, 0.0, -0.77], [-1.539, -3.265, -0.77], [-3.079, -8.708, -0.77], [1.539, -7.619, -0.77], [-1.539, -2.177, 0.77], [-3.079, -5.442, 0.77], [1.539, -6.531, 0.77], [0.0, -9.796, 0.77], [-4.618, -6.531, 0.77], [0.0, -5.442, 0.77], [-1.539, -10.884, 0.77], [0.0, -1.088, 0.77], [-1.539, -6.531, 0.77], [-3.079, -9.796, 0.77], [0.0, 0.0, 2.309], [-1.539, -3.265, 2.309], [-3.079, -8.708, 2.309], [1.539, -7.619, 2.309], [-3.079, -4.354, 2.309], [-4.618, -7.619, 2.309], [0.0, -8.708, 2.309], [-4.618, -3.265, 2.309], [0.0, -4.354, 2.309], [-1.539, -7.619, 2.309], [-1.539, -10.884, 3.848], [0.0, -1.088, 3.848], [-1.539, -6.531, 3.848], [-3.079, -9.796, 3.848], [-1.539, -2.177, 3.848], [-3.079, -5.442, 3.848], [1.539, -6.531, 3.848], [0.0, -9.796, 3.848], [-4.618, -6.531, 3.848], [0.0, -5.442, 3.848], [0.0, -8.706, 5.393], [-4.618, -3.264, 5.388], [-0.001, -4.356, 5.393], [-1.541, -7.619, 5.39], [0.001, 0.001, 5.388], [-1.54, -3.266, 5.386], [-3.079, -8.709, 5.394], [1.54, -7.618, 5.388], [-3.079, -4.354, 5.393], [-4.618, -7.621, 5.385], [-4.619, -6.535, 6.926], [-1.538, -2.18, 6.926], [0.001, -1.091, 6.92], [-1.537, -10.883, 6.932], [1.539, -6.532, 6.934], [-1.542, -6.534, 6.937], [-0.001, -5.446, 6.935], [-3.082, -5.444, 6.937], [0.002, -9.794, 6.936], [-3.078, -9.797, 6.938], [-4.615, -7.626, 8.456], [-1.537, -3.272, 8.455], [-3.079, -13.056, 8.457], [-1.542, -11.964, 8.468], [1.541, -7.614, 8.471], [-1.541, -7.618, 8.478], [-3.08, -4.351, 8.482], [0.004, -4.361, 8.482], [0.0, -8.702, 8.483], [-3.079, -8.71, 8.486], [-0.001, -1.112, 9.973], [-4.616, -6.533, 9.992], [-1.545, -2.18, 9.993], [-1.546, -10.872, 10.026], [-1.537, -6.531, 10.031], [-0.003, -9.803, 10.033], [-3.077, -5.454, 10.039], [0.01, -5.466, 10.043], [-3.088, -9.794, 10.052], [1.551, -6.548, 10.039], [-6.104, -4.353, 11.479], [-1.545, -3.286, 11.464], [-4.623, -3.282, 11.484], [-4.632, -7.606, 11.5], [-0.002, -4.285, 11.522], [1.574, -7.696, 11.509], [-1.534, -7.633, 11.52], [-3.088, -4.28, 11.538], [0.007, -8.667, 11.552], [-3.089, -8.626, 11.562], [-5.068, -6.152, 13.071], [-1.487, -2.295, 13.186], [-1.673, -6.648, 13.241], [-1.546, -11.27, 13.364], [1.561, -6.744, 13.241], [0.023, -4.838, 13.957], [-2.975, -9.253, 13.959], [-0.046, -9.249, 14.004], [-3.021, -4.536, 14.133], [2.872, -8.727, 14.581], [-4.399, -7.536, 15.59], [-1.188, -2.815, 15.695], [-1.761, -6.486, 15.837], [1.132, -6.807, 15.837], [-1.524, -9.247, 16.383], [-2.467, -11.652, 16.537], [1.03, -9.238, 16.737], [-5.525, -5.604, 17.197], [-3.166, -4.223, 17.059], [-0.262, -4.733, 17.255], [-3.133, -6.809, 18.069], [-3.886, -9.475, 17.805], [-0.44, -7.331, 18.286], [-1.598, -2.345, 18.573], [-1.336, -10.812, 18.746], [2.365, -8.131, 18.869], [-5.231, -7.69, 19.497], [-1.561, -5.032, 19.648], [-4.384, -4.957, 19.762], [-2.428, -8.5, 20.121], [1.165, -6.058, 20.322], [0.236, -8.984, 20.259], [-2.568, -11.085, 21.171], [-3.016, -2.878, 21.072], [-0.542, -1.658, 21.182], [-3.744, -6.634, 21.724], [-0.062, -4.152, 21.904], [-1.086, -6.754, 21.917], [-3.846, -9.093, 22.676]]}, "structure_relaxed_in_r2scan": {"lattice_angstrom": [[-6.157, -4.354, 0.0], [3.079, -8.707, 0.0], [-0.85, 0.51, 35.311]], "species": ["Au", "Au", "Au", "Au", "Au", "Au", "Au", "Au", "Au", "Au", "Zn", "Zn", "Zn", "Zn", "Si", "Si", "Si", "C", "Si", "Si", "C", "C", "C", "C", "C", "C", "C", "C", "Si", "C", "Si", "Si", "Si", "Si", "Si", "C", "Si", "C", "Si", "C", "Si", "C", "Si", "C", "Si", "C", "Si", "C", "Si", "C", "Si", "C", "Si", "C", "Si", "C", "Si", "C", "Si", "C", "Si", "C", "Si", "C", "Si", "C", "Si", "C", "Si", "C", "Si", "C", "Si", "C", "Si", "C", "Si", "C", "Si", "C", "Si", "C", "Si", "C", "Si", "C", "Si", "C", "Si", "C", "Si", "C", "Si", "C", "Si", "C", "Si", "C", "Si", "C", "Si", "C", "Si", "C", "Si", "C", "Si", "C", "Si", "C", "Si", "C", "Si", "C", "Si", "Si", "C", "Si", "Si", "Si", "C", "C", "C", "C", "C", "C", "Si", "C", "C", "C", "Si", "Si", "Si", "Si", "C", "Si", "Si", "Si", "Si", "C", "C", "C", "C", "Si", "Si", "C", "C", "C", "Si", "C", "C", "Si", "Si", "Si", "Au", "Zn", "Zn", "Zn", "Zn", "Au", "Au", "Au", "Au", "Au", "Au", "Au", "Au", "Au", "Au", "Zn", "Zn", "Au", "Au", "Zn", "Zn", "Au", "Au", "Au", "Au", "Au", "Au", "Au", "Au", "Au", "Au", "Zn", "Zn", "Au", "Au", "Zn", "Zn", "Au", "Au"], "cartesian_positions_angstrom": [[-3.702, -12.812, -12.992], [0.004, -9.753, -12.716], [-4.054, -4.823, -12.679], [-1.333, -4.883, -12.26], [-4.516, -6.981, -10.948], [-1.456, -11.257, -10.861], [1.328, -6.685, -11.04], [-1.504, -2.536, -10.879], [-1.544, -7.227, -10.809], [-0.114, -0.188, -10.311], [-3.181, -9.055, -10.196], [0.199, -8.959, -10.184], [-3.096, -4.584, -10.198], [0.074, -4.438, -10.092], [-1.538, -6.487, -8.454], [-4.601, -6.492, -8.466], [-1.532, -10.808, -8.416], [-3.072, -5.468, -8.413], [1.528, -6.455, -8.432], [-1.54, -2.1, -8.393], [0.012, -1.134, -8.389], [-3.083, -9.84, -8.378], [0.009, -9.813, -8.371], [-0.012, -5.46, -8.385], [-4.611, -3.277, -6.945], [-4.614, -7.631, -6.947], [1.537, -7.631, -6.95], [-1.539, -7.629, -6.944], [-3.073, -13.045, -6.93], [-1.539, -3.285, -6.938], [-3.078, -4.362, -6.932], [-3.075, -8.707, -6.922], [-0.001, -8.699, -6.911], [0.002, -4.354, -6.914], [-1.539, -6.527, -5.394], [-3.076, -9.796, -5.378], [-1.54, -2.17, -5.389], [-3.078, -5.441, -5.382], [1.541, -6.524, -5.393], [-0.0, -9.794, -5.374], [-4.615, -6.527, -5.397], [0.002, -5.442, -5.375], [-1.537, -10.88, -5.39], [0.001, -1.086, -5.389], [0.0, -4.354, -3.848], [-1.539, -7.619, -3.848], [0.0, 0.0, -3.848], [-1.539, -3.265, -3.848], [-3.079, -8.708, -3.848], [1.539, -7.619, -3.848], [-3.079, -4.354, -3.848], [-4.618, -7.619, -3.848], [0.0, -8.708, -3.848], [-1.539, -11.973, -3.848], [-4.618, -6.531, -2.309], [0.0, -5.442, -2.309], [-1.539, -10.884, -2.309], [0.0, -1.088, -2.309], [-1.539, -6.531, -2.309], [-3.079, -9.796, -2.309], [-1.539, -2.177, -2.309], [-3.079, -5.442, -2.309], [1.539, -6.531, -2.309], [0.0, -9.796, -2.309], [-3.079, -4.354, -0.77], [-4.618, -7.619, -0.77], [0.0, -8.708, -0.77], [-1.539, -11.973, -0.77], [0.0, -4.354, -0.77], [-1.539, -7.619, -0.77], [0.0, 0.0, -0.77], [-1.539, -3.265, -0.77], [-3.079, -8.708, -0.77], [1.539, -7.619, -0.77], [-1.539, -2.177, 0.77], [-3.079, -5.442, 0.77], [1.539, -6.531, 0.77], [0.0, -9.796, 0.77], [-4.618, -6.531, 0.77], [0.0, -5.442, 0.77], [-1.539, -10.884, 0.77], [0.0, -1.088, 0.77], [-1.539, -6.531, 0.77], [-3.079, -9.796, 0.77], [0.0, 0.0, 2.309], [-1.539, -3.265, 2.309], [-3.079, -8.708, 2.309], [1.539, -7.619, 2.309], [-3.079, -4.354, 2.309], [-4.618, -7.619, 2.309], [0.0, -8.708, 2.309], [-4.618, -3.265, 2.309], [0.0, -4.354, 2.309], [-1.539, -7.619, 2.309], [-1.539, -10.884, 3.848], [0.0, -1.088, 3.848], [-1.539, -6.531, 3.848], [-3.079, -9.796, 3.848], [-1.539, -2.177, 3.848], [-3.079, -5.442, 3.848], [1.539, -6.531, 3.848], [0.0, -9.796, 3.848], [-4.618, -6.531, 3.848], [0.0, -5.442, 3.848], [-0.0, -8.708, 5.394], [-4.618, -3.265, 5.387], [-0.001, -4.356, 5.393], [-1.541, -7.62, 5.39], [-0.0, -0.001, 5.388], [-1.54, -3.267, 5.386], [-3.079, -8.71, 5.394], [1.539, -7.619, 5.388], [-3.08, -4.355, 5.393], [-4.619, -7.622, 5.386], [-4.62, -6.536, 6.925], [-1.539, -2.182, 6.926], [-0.001, -1.093, 6.925], [-1.54, -10.888, 6.931], [1.537, -6.535, 6.933], [-1.543, -6.537, 6.934], [-0.003, -5.449, 6.938], [-3.082, -5.447, 6.938], [-0.0, -9.799, 6.94], [-3.079, -9.801, 6.94], [-4.618, -7.629, 8.458], [-1.542, -3.275, 8.458], [-3.083, -13.062, 8.464], [-1.545, -11.971, 8.468], [1.538, -7.623, 8.467], [-1.543, -7.623, 8.474], [-3.084, -4.352, 8.48], [0.001, -4.362, 8.482], [-0.002, -8.707, 8.487], [-3.082, -8.71, 8.486], [-0.007, -1.117, 9.985], [-4.622, -6.534, 9.991], [-1.549, -2.183, 9.993], [-1.549, -10.879, 10.019], [-1.542, -6.535, 10.02], [-0.008, -9.81, 10.039], [-3.082, -5.457, 10.037], [0.007, -5.472, 10.042], [-3.091, -9.804, 10.05], [1.548, -6.555, 10.028], [-6.118, -4.365, 11.507], [-1.555, -3.302, 11.474], [-4.634, -3.29, 11.482], [-4.635, -7.63, 11.49], [-0.011, -4.294, 11.517], [1.564, -7.702, 11.5], [-1.546, -7.641, 11.508], [-3.106, -4.278, 11.521], [-0.002, -8.666, 11.554], [-3.09, -8.638, 11.547], [-4.94, -6.163, 13.089], [-1.403, -2.25, 13.156], [-1.756, -6.64, 13.213], [-1.618, -11.277, 13.359], [1.566, -6.702, 13.207], [-0.01, -4.826, 13.95], [-2.996, -9.193, 13.959], [-0.069, -9.288, 13.97], [-3.006, -4.485, 14.199], [2.802, -8.76, 14.482], [-4.451, -7.606, 15.682], [-1.148, -2.753, 15.682], [-1.822, -6.536, 15.792], [1.17, -6.735, 15.803], [-1.465, -9.25, 16.349], [-2.406, -11.653, 16.332], [1.075, -9.154, 16.652], [-5.472, -5.537, 17.189], [-3.021, -4.25, 17.11], [-0.191, -4.747, 17.141], [-3.127, -6.802, 18.12], [-3.823, -9.46, 17.816], [-0.468, -7.268, 18.224], [-1.61, -2.147, 18.57], [-1.368, -10.894, 18.597], [2.342, -8.042, 18.753], [-5.258, -7.647, 19.437], [-1.509, -4.856, 19.531], [-4.381, -4.94, 19.773], [-2.39, -8.546, 20.069], [1.109, -6.066, 20.27], [0.282, -8.919, 20.161], [-2.583, -11.079, 21.001], [-3.046, -2.753, 20.965], [-0.503, -1.734, 21.353], [-3.946, -6.648, 21.764], [0.054, -4.226, 21.879], [-1.312, -6.608, 21.755], [-3.716, -9.121, 22.598]]}}], "notes_on_the_results": {"notes": ["the search could add or remove atoms at the chemical potentials given, as if from a reservoir, and the interface energy includes what that gained; had the two crystals been their only source, with pure elements left over, the same cells would give 1.92 J/m², or less if those elements reacted in turn"]}, "run_times": ["structure search with the learned potential PET-MAD (193 atoms): 1,001 s on 16 vCPUs (AMD EPYC).", "r²SCAN relaxation in our DFT code (193 atoms): 270 s on 16 vCPUs (Intel Xeon).", "r²SCAN single point in our DFT code (193 atoms): 1,469 s on 16 vCPUs (Intel Xeon)."]}